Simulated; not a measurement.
{"formula": "GdB6", "space_group": "Pm-3m", "property": "relaxed structure and ground state", "method": {"name": "revPBE+D3", "program": "dft", "in_general": "The crystal is relaxed with density functional theory in a plane-wave PAW code, using revPBE+D3, with spin. That is revPBE, a GGA functional, with the D3(BJ) correction for dispersion forces. DFT starts from a learned potential's guess (PET-MAD or PET-OMat) where that lies near the starting structure, and from the starting structure too where the guess goes far. A few collinear magnetic orders are tried wherever a moment survives, and the relaxation keeps the starting symmetry unless such an order lowers it. All this is at 0 K, for perfectly ordered crystals, without zero-point energy, spin–orbit coupling or a Hubbard U."}, "structure": {"cell": {"a": 4.07}, "sites": [["Gd", "1a", 0, 0, 0], ["B", "6f", 0.1985, 0.5, 0.5]], "relaxed_in": "revPBE+D3", "starting_structure": "a measured one from the Crystallography Open Database", "before_relaxation": {"space_group": "Pm-3m", "cell": {"a": 4.112}, "sites": [["Gd", "1a", 0, 0, 0], ["B", "6f", 0.207, 0.5, 0.5]]}}, "values": {"volume_Å3_per_atom": 9.63, "density_g_per_cm3": 5.47, "formation_energy_eV_per_atom": -0.492, "band_gap_eV": 0.0, "magnetic_order": "antiferromagnetic", "net_spin_moment_μB_per_formula_unit": 0.0, "largest_atomic_spin_moment_μB": 6.78}, "measured": ["Measured at an unlisted temperature: a = 4.112 Å (Comptes Rendus Hebdomadaires des Seances de l'Academie des Sciences 234, 2621, 1952; COD 1009053). The relaxed volume is 3.0% smaller. In the measured cell, the relaxed fractional coordinates put every atom within 0.04 Å of its measured place."], "notes_on_the_results": {"notes": ["Relaxed GdB₆: space group Pm-3m, 7 atoms in the primitive cell, 9.63 Å³ per atom, 5.47 g/cm³", "Neighbours: Gd has 24 B at 2.99 Å. B has 5 B (1 at 1.62 and 4 at 1.74 Å) and 4 Gd at 2.99 Å.", "Formation energy: −0.492 eV per atom, from hcp Gd (space group P6_3/mmc, antiferromagnetic in revPBE+D3, unlike the real metal) and α-rhombohedral B (space group R-3m).", "Magnetism: antiferromagnetic, with no net moment. Spins are opposed in 2/3 of the Gd–Gd pairs at 4.07 Å and in 2/3 at 5.76 Å. The spins form alternating (110) layers, 2.9 Å apart. The moments within atomic spheres, whose radii are about 0.4 of each atom's shortest bond and so grow with it, are Gd ±6.78 μB.", "This is the lowest state found from four collinear starts. On the structure relaxed from parallel spins, rougher runs with fewer k-points give the states these energies in meV per Gd, by the share of Gd–Gd pairs that are opposed: this order (2/3 at 4.07 Å), −2.1; parallel, 0; all at 4.07 Å, +6.0; 1/3 at 4.07 Å, +12.6. With the full k-points, and relaxed only where that promised a gain, this state lies 8.4 meV per Gd below parallel spins. This order promised next to none, so its structure is the one to which the parallel start relaxed.", "Band gap (revPBE+D3): none, so it is a metal. Its electrons could fill whole bands, but these overlap the next by at least 1.92 eV. The density of states at the Fermi level, averaged over about 0.1 eV, is 0.23 per eV per atom."]}, "run_times": {"this_calculation": ["revPBE+D3 single point, 8 runs (spin-polarised): from 4 s (7 atoms, 128 k-points) to 38 s (14 atoms, 686 k-points) on 4 vCPUs, summing to 92 s.", "revPBE+D3 relaxation (7 atoms, 9×9×9 k-mesh, spin-polarised, 5 steps): 9 s on 4 vCPUs (AMD EPYC).", "revPBE+D3 single point with band energies (14 atoms, 686 k-points, bands at 163 k-points, spin-polarised): 11 s on 16 vCPUs (AMD EPYC).", "s-dftd3, D3 dispersion energies at several volumes (7 atoms): 1 s on 4 vCPUs (AMD EPYC).", "Together these used 9.7 vCPU-minutes."]}}